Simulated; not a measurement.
{"formula": "Zr3O3N2", "space_group": "Cmc2_1", "property": "large polarons", "method": {"name": "r²SCAN, by Fröhlich's model and Feynman's solution of it, from the band masses, the Born charges and the vibrations at Γ", "program": "dft", "known_error": "In our tests on six simple semiconductors and halides, the electrons' coupling lay within 20% of the value that follows from measurements in five (listed by Devreese, arXiv:cond-mat/0004497) and was half of it in CuCl (whose measured phonon we took from memory), and holes, edges of d or f bands and compounds of Pb, Bi or Po weren't tested."}, "notes": ["Masses are in electron masses, at the polar phonons' energy from each band edge, and α is the Fröhlich coupling. The model leaves out short-range forces, which can trap a carrier whatever its α.", "Here k is in the reciprocal vectors of the cell that is given.", "The remaining notes are on the crystal's structure and ground state.", "The gap in r²SCAN is typically 20 to 30% too narrow, by our tests."], "values": {"electron_frohlich_coupling": 2.49, "electron_polaron_binding_meV": 215, "electron_polaron_mass_m_e": 2.9, "hole_frohlich_coupling": 2.75, "hole_polaron_binding_meV": 242, "hole_polaron_mass_m_e": 5.4, "mean_longitudinal_polar_phonon_meV": 84}, "structure": {"cell": {"a": 3.966, "b": 10.741, "c": 10.794}, "sites": [["Zr", "4a", 0, 0.1352, 0], ["Zr", "4a", 0, 0.1372, 0.3839], ["Zr", "4a", 0, 0.1841, 0.69], ["O", "4a", 0, 0.0433, 0.822], ["O", "4a", 0, 0.245, 0.1793], ["O", "4a", 0, 0.308, 0.5203], ["N", "4a", 0, 0.048, 0.5524], ["N", "4a", 0, 0.2924, 0.8636]], "relaxed_in": "r²SCAN", "starting_structure": "a calculated one from the Materials Project"}, "ground_state": {"method": "r²SCAN", "program": "dft", "energy_above_hull_meV_per_atom": 67, "magnetic_order": "none"}, "notes_on_the_results": {"notes": ["ε∞ is 5.44 and ε₀ is 19.1, and 1/ε∞ − 1/ε₀, as a mean over directions, is 0.131. The longitudinal polar modes that screen most lie between 60 and 104 meV.", "Electrons, at a point near k = (0, 0.83, 0): the conductivity mass is 1.4, and α uses ⟨√m⟩² = 2.2. Summed over the polar modes, α is 2.49, and with a mean phonon of 84 meV the length √(ħ/2mω) is 4.6 Å. That is only a few atomic spacings, so the model's values are rough, and the carrier may well trap itself and hop. The polaron is bound by 215 meV, and its mass is 2.9. With the band's anisotropy, the coupling adds to the polaron's mass, to first order, as α = 3.53 would in a round band. By direction and band, the masses run from about 0.63 to 8.6 or more, so one mass stands for them only roughly. Another valley at a point near k = (0.5, 0, 0), 0.05 eV further from the gap, is left out.", "Holes, at a point near k = (0.18, 1, 0): the conductivity mass is 2.5, and α uses ⟨√m⟩² = 2.7. Summed over the polar modes, α is 2.75, and with a mean phonon of 85 meV the length √(ħ/2mω) is 4.0 Å. The polaron is bound by 242 meV, and its mass is 5.4. With the band's anisotropy, the coupling adds to the polaron's mass, to first order, as α = 3.66 would in a round band. By direction and band, the masses run from about 1.1 to 13 or more, so one mass stands for them only roughly. So heavy a carrier, with so short a length, may really be a small polaron, which this model doesn't describe. The band is no ellipsoid, and by a rough estimate its warping could change the polaron's mass by a tenth to a fifth.", "Each band within 0.12 eV of an edge is calculated out to 0.4 Å⁻¹ from it, and interpolated smoothly between the calculated directions. The conductivity mass is from the carriers' mean squared speed in those bands, by Boltzmann's weights. Their kT is set to two fifths of the phonons' energy, so that a parabolic band's current would be carried at that energy.", "For the coupling and the range of masses, a band is taken as a parabola in each direction, which understates α and the polaron's mass where it flattens further out. Where it doesn't reach the phonons' energy, the parabola is fitted where it comes nearest to that, and is rough. In the coupling, a split-off band counts by its Boltzmann factor at 300 K, or is left out if it's over 0.04 eV away and flat in some direction. A polaron's mass is the conductivity mass times the factor that Feynman's whole solution gives for the ellipsoid that best fits its band.", "The remaining notes are on the crystal's structure and ground state.", "Another structure of this formula, one from the Materials Project in space group Cm, lies 64 meV per atom below the crystal."]}, "run_times": {"this_property": ["r²SCAN DFPT Γ-point phonons, permittivity and Born charges with their ground state (16 atoms, 48 k-points, further k-points of its own for the field's response): 32 s on 16 vCPUs (AMD EPYC).", "r²SCAN single point with band energies, 2 runs (16 atoms, 48 k-points, bands at 99 k-points): 12 to 13 s each on 16 vCPUs (AMD EPYC).", "r²SCAN single point with band energies, 8 runs (16 atoms, 48 k-points): from 6 s to 20 s (both of those: bands at 1 k-point) on 4 vCPUs, summing to 86 s.", "r²SCAN single point with band energies, 9 runs (16 atoms, 48 k-points): from 15 s (bands at 10 k-points) to 3.2 min (bands at 169 k-points) on 4 vCPUs (Intel Xeon), summing to 6.2 min.", "Together these used 46 vCPU-minutes."]}}